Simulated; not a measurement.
{"formula": "Cu3TcCl8", "space_group": "C2", "property": "band gap", "method": {"name": "HSE06, without phonons or spin–orbit coupling", "program": "dft", "known_error": "In our tests HSE06 left no gap in two magnets that are measured to have one of about 1 eV or more."}, "notes": ["The calculation keeps the crystal's symmetry, so it could miss a gap that needs orbitals or charges to order, or atoms to pair.", "Spin–orbit coupling, which is left out, can open a gap in a partly filled 4d or 5d shell.", "The remaining notes are on the crystal's structure and ground state.", "r²SCAN binds monovalent Cu in halides too weakly against divalent Cu and the metal, by 0.3 to 0.5 eV for each Cu atom in our tests against measurement. So it makes the real CuCl, CuBr and CuI unstable, and halides with less Cu too stable.", "Without a U, r²SCAN can turn an insulating oxide or halide with moments into a metal.", "r²SCAN can give a metal moments that are too large, or that the real one lacks, and can choose the wrong order."], "caution": "The crystal's structure or ground state is in some doubt; see the notes after the results.", "values": {"band_gap_eV": 0.0}, "structure": {"cell": {"a": 7.155, "b": 9.849, "c": 7.406, "beta": 95.79}, "sites": [["Cu", "2a", 0, 0, 0], ["Cu", "4c", 0.2325, 0.2512, 0.7785], ["Tc", "2b", 0, 0.9905, 0.5], ["Cl", "2a", 0, 0.2291, 0], ["Cl", "2a", 0, 0.7686, 0], ["Cl", "2b", 0, 0.234, 0.5], ["Cl", "2b", 0, 0.7577, 0.5], ["Cl", "4c", 0.2294, 0.9857, 0.2868], ["Cl", "4c", 0.2423, 0.0083, 0.744]], "relaxed_in": "r²SCAN", "starting_structure": "a calculated one from the Alexandria database"}, "ground_state": {"method": "r²SCAN", "program": "dft", "energy_above_hull_meV_per_atom": 29, "band_gap_eV": 0.0, "magnetic_order": "antiferromagnetic"}, "notes_on_the_results": {"notes": ["The remaining notes are on the crystal's structure and ground state.", "The crystal's relaxation began in space group C222 with 12 atoms in the primitive cell, and didn't keep that symmetry.", "Against the structure on which the magnetic orders were first compared, the lowest one's relaxation strains the crystal by up to 5.4% and shifts atoms by up to 0.13 Å."]}, "run_times": {"this_property": ["HSE06 single point with band energies, 2 runs (24 atoms, 45 k-points, bands at 11 k-points, spin-polarised): 3.9 to 5.5 min each on 32 vCPUs (Intel Xeon).", "PBEsol+U single point, 6 runs (24 atoms, 6 k-points, spin-polarised): 13 to 25 s each on 4 vCPUs (Intel Xeon), summing to 1.8 min.", "PBEsol+U search for the lowest filling of the orbitals (24 atoms, 6 k-points, spin-polarised, light settings): 64 s on 4 vCPUs (Intel Xeon).", "Together these used 5.2 vCPU-hours."]}}